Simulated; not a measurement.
{"formula": "Y5Ge6", "space_group": "Cmmm", "property": "electric field gradients and quadrupole couplings", "method": {"name": "r²SCAN", "program": "dft", "known_error": "In our tests on 74 crystals, 83 quadrupole couplings of various elements lay typically 10% from the measured ones, and within 25% four times in five, though small ones can be far off."}, "notes": ["The gradients are for atoms at rest. Vzz is the tensor's principal value of largest size. A coupling is the size of eQVzz/h, for the isotope's tabulated quadrupole moment Q (Stone, IAEA, INDC(NDS)-0833, 2021). A site's number counts its element's sites in the structure's order."], "caution": "Some of these results are doubtful; see the notes after them.", "values": {"sites": {"Y1": {"Vzz_1e21_V_per_m2": 2.61, "asymmetry": 0.46}, "Y2": {"Vzz_1e21_V_per_m2": 1.95, "asymmetry": 0.94}, "Y3": {"Vzz_1e21_V_per_m2": 1.87, "asymmetry": 0.31}, "Ge1": {"Vzz_1e21_V_per_m2": -10.3, "asymmetry": 0.06, "Vzz_axis": "along c", "isotope": "73Ge", "quadrupole_coupling_size_MHz": 48.8, "highest_NQR_line_MHz": 8.13}, "Ge2": {"Vzz_1e21_V_per_m2": -10.9, "asymmetry": 0.79, "Vzz_axis": "along c", "isotope": "73Ge", "quadrupole_coupling_size_MHz": 51.9, "highest_NQR_line_MHz": 8.18}, "Ge3": {"Vzz_1e21_V_per_m2": -11.3, "asymmetry": 0.33, "Vzz_axis": "along c", "isotope": "73Ge", "quadrupole_coupling_size_MHz": 53.7, "highest_NQR_line_MHz": 8.87}}}, "structure": {"cell": {"a": 3.971, "b": 29.012, "c": 4.262}, "sites": [["Y", "2a", 0, 0, 0], ["Y", "4i", 0, 0.3856, 0], ["Y", "4j", 0, 0.1992, 0.5], ["Ge", "4i", 0, 0.2813, 0], ["Ge", "4j", 0, 0.0996, 0.5], ["Ge", "4j", 0, 0.4581, 0.5]], "relaxed_in": "r²SCAN", "starting_structure": "a calculated one from the Alexandria database"}, "ground_state": {"method": "r²SCAN", "program": "dft", "energy_above_hull_meV_per_atom": 45, "magnetic_order": "none"}, "notes_on_the_results": {"notes": ["By Löwdin's projections, Ge1's p orbital along the axis of Vzz holds 1.16 electrons, and the two across it 0.94 each on average; Ge2's p orbital along the axis of Vzz holds 1.16 electrons, and the two across it 0.92 each on average; Ge3's p orbital along the axis of Vzz holds 1.18 electrons, and the two across it 0.90 each on average. These counts move charge from anions to cations, so they compare only between sites with like neighbours, and to about 0.03 electron. In our tests such counts followed large changes of a gradient, but not always those of about 10%.", "At Y1, Y2 and Y3, a coarser mesh of k-points may change the gradient by up to a quarter, or by 0.04 × 10²¹ V/m² where it is small.", "Where the asymmetry is near 1, Vzz's sign and axis say little."]}, "run_times": {"this_property": ["r²SCAN single point with electric field gradients, 2 runs (11 atoms): 6 s (560 k-points) and 12 s (960 k-points) on 16 vCPUs (AMD EPYC).", "r²SCAN single point (11 atoms, 560 k-points): 14 s on 16 vCPUs (AMD EPYC).", "Together these used 8.5 vCPU-minutes."]}}